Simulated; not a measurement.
{"material": "amorphous SiO₂/largely crystalline HfO₂ with an oxide layer of 50% Ag and 50% Tl", "family": "dipole layers between amorphous silica and largely crystalline hafnia", "design": {"dopant": "Ag", "codopant": "Tl", "share": 50}, "added_cations_1e14_per_cm2": {"Ag": 3.63, "Tl": 3.63}, "method": "Learned potentials made this structure. NEP89 quenched the two films, and PET-MAD relaxed them, and then, with every mass set to 25 u, melted the middle of the stack at 5000 K, held it at 3200 K for 4.5 ps, cooled it to 1400 K in 9 ps and then to 100 K, and relaxed it. r²SCAN at 500 eV (PAW, Γ point, dipole correction) then relaxed it for up to 12 steps, towards 0.12 eV/Å. Atoms tagged 0 stayed where the potentials put them, and those tagged 2 moved as one body. The undoped stacks' and crystalline oxides' values were calculated beforehand in the DFT code, with the same PAW files. A threshold shift is the vacuum step of a blank, which is the same stack with a layer of HfO₂, less this stack's.", "check_against_measurements": "This method missed its check: for six elements, differences between mean shifts were 0.32 V off, where 0.25 was allowed and predicting no change gives 0.44. That supports a large change's direction, and not its size. The other quantities are unchecked. No measured shift was compared for Ag. No measured shift was compared for Tl.", "limits": "There is no silicon channel, gate metal or fixed charge, and the layer was put at the interface by hand. The potentials have no explicit long-range electrostatics. PET-MAD's energies favour large dipoles more than r²SCAN's do, so it probably exaggerates differences between layers. The slab's free faces can set its gap. The melt's height is fixed by an assumed volume for each oxide, which the added thickness mostly repeats.", "note": "This is one small glass. Its step scatters from glass to glass by 0.6 to 1.2 V, depending on the layer, so only the mean of many is a prediction. A state's shares are as the DFT code divides it among the atoms, and another division would give other shares.", "zero_of_the_shifts": "The blank only adds HfO₂ to HfO₂, which should shift nothing, yet its vacuum step lies 0.26 ± 0.05 V from that of the stack with no layer, for an unknown cause. So the zero of these shifts is unsure by about that much, and those from the blank were mostly more negative than the measured ones.", "threshold_shift_of_all_cells_V": {"mean": -0.949, "standard_error": 0.081, "cells": 123, "mean_from_the_stack_with_no_layer": -0.672}, "r2SCAN": {"vacuum_step_hafnia_less_silica_eV": -0.261, "slab_gap_eV": 2.947, "highest_filled_state_shares": {"O": 0.49, "Si": 0.01, "Hf": 0.02, "Ag": 0.38, "Tl": 0.11}, "lowest_empty_state_shares": {"O": 0.34, "Si": 0.01, "Hf": 0.1, "Ag": 0.09, "Tl": 0.46}, "threshold_shift_V": -1.288, "largest_force_left_eV_per_angstrom": 0.118, "dopants": {"Ag": {"effective_coordination_number": 3.18, "oxygen_bond_angstrom": 2.285, "share_of_its_oxygens_on_Si": 0.25, "share_of_its_oxygens_on_Hf": 0.75}, "Tl": {"effective_coordination_number": 3.72, "oxygen_bond_angstrom": 2.718, "share_of_its_oxygens_on_Si": 0.07, "share_of_its_oxygens_on_Hf": 1.0}}, "Si_O_Si_bridges": 46, "oxygens_on_one_Si": 4, "O_O_bonds": 0}, "structure_from_the_learned_potentials": {"cell_angstrom": [10.5, 10.5, 29.0], "elements": "O O Si O O O O O O O Si O O O Si Si O O Si Si O O Si Si O O Si O Si Si O Si Si Si Si Si O Si Si O Si O Si O O O O O Si O O O O O O Si O O O O O O O Si O O Si O O O O O Hf O O Hf O O O O O Hf Hf Hf O Hf O O O O Hf O O O Hf O O Hf Hf O O O O O O O Hf O O O Hf Hf Hf O O O O O O O O Hf O O O Hf Hf Hf O Hf O Hf O O Hf O O O O Hf Hf Hf O O O O Ag Ag Ag O Ag Tl Tl O Tl Tl", "tags": "010111010010110100001001011111000111000000000101000011110111110111111000211212212211112222212211112211211212211121122121221121121222211211221221111111111111", "positions_angstrom": [[8.918, 8.432, 8.444], [3.102, 9.823, 12.347], [9.775, 1.052, 7.21], [7.765, 10.234, 10.231], [9.789, 8.713, 10.86], [5.374, 0.697, 11.112], [4.837, 8.443, 8.042], [10.137, 6.913, 12.838], [6.283, 1.078, 8.658], [0.777, 1.049, 6.623], [6.814, 7.983, 11.999], [5.702, 6.305, 5.614], [1.029, 0.266, 11.058], [4.886, 6.614, 10.05], [7.134, 6.383, 6.486], [1.569, 10.39, 12.531], [3.78, 4.45, 5.359], [2.109, 9.531, 5.498], [1.842, 8.138, 6.339], [5.511, 2.351, 8.012], [8.093, 8.546, 12.864], [2.535, 3.349, 7.312], [4.111, 5.93, 6.009], [7.885, 3.863, 10.463], [6.579, 3.515, 7.789], [0.382, 9.412, 13.12], [0.492, 1.39, 10.03], [3.986, 5.151, 11.994], [9.739, 8.388, 12.452], [8.482, 8.812, 9.924], [4.159, 5.885, 7.633], [8.142, 3.76, 7.511], [2.794, 3.078, 8.881], [3.256, 1.919, 13.856], [2.718, 4.118, 11.702], [10.229, 3.582, 12.245], [8.94, 2.442, 6.911], [2.239, 0.499, 6.196], [9.228, 8.556, 6.853], [8.087, 7.658, 6.084], [5.133, 6.892, 8.476], [8.111, 5.044, 6.486], [3.501, 2.99, 6.048], [4.367, 2.756, 9.081], [4.866, 2.257, 6.538], [10.402, 2.498, 11.037], [2.849, 6.98, 5.69], [6.441, 4.602, 10.684], [3.508, 9.333, 8.371], [3.264, 0.193, 7.477], [6.653, 6.576, 8.028], [2.259, 8.384, 7.908], [7.384, 7.749, 10.49], [1.201, 4.388, 12.306], [3.256, 2.777, 12.449], [4.399, 9.903, 11.36], [0.204, 7.961, 6.396], [2.531, 4.154, 10.08], [7.495, 2.296, 10.673], [6.242, 6.488, 12.436], [5.454, 8.845, 11.988], [1.858, 1.019, 13.686], [8.663, 4.085, 9.022], [6.718, 0.953, 10.22], [3.662, 9.632, 9.934], [8.922, 4.411, 11.61], [5.371, 5.662, 11.276], [1.815, 1.866, 9.257], [9.748, 3.088, 13.695], [9.102, 10.183, 6.601], [2.8, 1.732, 5.265], [9.939, 0.973, 8.83], [10.308, 8.011, 23.308], [5.147, 0.249, 20.028], [5.569, 2.961, 19.137], [6.807, 2.763, 23.31], [9.642, 5.285, 15.523], [1.56, 4.056, 23.682], [3.307, 1.288, 21.921], [4.626, 1.092, 14.073], [10.306, 9.262, 21.724], [3.308, 2.761, 23.308], [2.392, 2.226, 17.091], [9.98, 4.095, 19.398], [3.029, 2.159, 19.11], [9.157, 2.824, 15.681], [8.558, 1.617, 23.735], [3.307, 6.538, 21.923], [6.809, 6.538, 21.922], [8.556, 9.306, 23.682], [8.558, 5.425, 22.21], [8.591, 0.36, 20.101], [10.308, 6.54, 21.919], [1.556, 1.615, 23.733], [8.231, 9.879, 16.69], [4.127, 0.89, 17.094], [0.359, 2.418, 18.967], [6.867, 1.402, 19.566], [3.308, 8.012, 23.31], [5.057, 1.615, 23.734], [3.479, 8.666, 18.396], [1.639, 10.433, 20.133], [10.307, 1.289, 21.922], [8.304, 7.848, 16.578], [0.022, 5.881, 18.042], [5.058, 6.865, 23.734], [8.635, 5.987, 17.115], [6.807, 9.261, 21.726], [10.307, 4.012, 21.728], [3.202, 2.801, 15.229], [6.762, 4.537, 19.45], [5.727, 1.166, 15.778], [6.809, 8.01, 23.309], [9.368, 0.862, 15.999], [0.757, 3.105, 16.184], [5.053, 4.056, 23.683], [8.554, 4.058, 23.684], [6.787, 5.517, 17.719], [6.808, 1.288, 21.923], [2.684, 4.263, 17.653], [8.56, 6.865, 23.735], [5.057, 0.175, 22.21], [8.555, 5.557, 20.004], [9.009, 3.866, 17.529], [3.307, 4.012, 21.724], [3.393, 4.021, 19.595], [3.369, 0.04, 19.001], [1.556, 0.176, 22.207], [4.955, 5.336, 20.065], [5.057, 5.426, 22.21], [5.057, 9.306, 23.683], [8.556, 0.177, 22.209], [6.807, 4.011, 21.726], [1.574, 0.466, 17.644], [1.093, 5.066, 16.49], [1.556, 9.306, 23.68], [9.769, 9.493, 18.105], [8.161, 2.992, 19.747], [3.308, 9.26, 21.725], [10.308, 2.762, 23.31], [10.493, 0.5, 19.218], [1.557, 5.426, 22.21], [1.556, 6.865, 23.735], [2.484, 6.144, 15.642], [6.661, 10.025, 15.422], [7.117, 2.598, 15.561], [8.35, 5.676, 13.675], [1.322, 6.663, 14.011], [2.37, 7.055, 19.277], [7.004, 0.56, 17.778], [9.891, 7.847, 19.722], [4.81, 4.937, 15.47], [0.948, 9.194, 16.137], [1.617, 5.044, 20.048], [4.221, 8.307, 16.078], [6.154, 8.165, 19.484]]}, "structure_after_r2SCAN": {"cell_angstrom": [10.5, 10.5, 29.0], "elements": "O O Si O O O O O O O Si O O O Si Si O O Si Si O O Si Si O O Si O Si Si O Si Si Si Si Si O Si Si O Si O Si O O O O O Si O O O O O O Si O O O O O O O Si O O Si O O O O O Hf O O Hf O O O O O Hf Hf Hf O Hf O O O O Hf O O O Hf O O Hf Hf O O O O O O O Hf O O O Hf Hf Hf O O O O O O O O Hf O O O Hf Hf Hf O Hf O Hf O O Hf O O O O Hf Hf Hf O O O O Ag Ag Ag O Ag Tl Tl O Tl Tl", "tags": "010111010010110100001001011111000111000000000101000011110111110111111000211212212211112222212211112211211212211121122121221121121222211211221221111111111111", "positions_angstrom": [[8.918, 8.432, 8.444], [3.051, 9.758, 12.313], [9.775, 1.052, 7.21], [7.754, 10.242, 10.221], [9.771, 8.727, 10.832], [5.363, 0.684, 11.105], [4.837, 8.443, 8.042], [10.112, 6.878, 12.716], [6.283, 1.078, 8.658], [0.777, 1.049, 6.623], [6.792, 7.987, 11.984], [5.702, 6.305, 5.614], [0.993, 0.253, 11.032], [4.868, 6.623, 10.044], [7.134, 6.383, 6.486], [1.53, 10.355, 12.499], [3.78, 4.45, 5.359], [2.109, 9.531, 5.498], [1.842, 8.138, 6.339], [5.511, 2.351, 8.012], [8.081, 8.532, 12.835], [2.535, 3.349, 7.312], [4.111, 5.93, 6.009], [7.866, 3.867, 10.449], [6.579, 3.515, 7.789], [0.343, 9.39, 13.098], [0.507, 1.387, 10.004], [3.972, 5.127, 11.956], [9.718, 8.367, 12.411], [8.46, 8.82, 9.915], [4.159, 5.885, 7.633], [8.142, 3.76, 7.511], [2.794, 3.078, 8.881], [3.226, 1.917, 13.682], [2.688, 4.129, 11.624], [10.22, 3.596, 12.154], [8.94, 2.442, 6.911], [2.239, 0.499, 6.196], [9.228, 8.556, 6.853], [8.087, 7.658, 6.084], [5.133, 6.892, 8.476], [8.111, 5.044, 6.486], [3.501, 2.99, 6.048], [4.367, 2.756, 9.081], [4.866, 2.257, 6.538], [10.413, 2.546, 10.932], [2.849, 6.98, 5.69], [6.42, 4.606, 10.646], [3.508, 9.333, 8.371], [3.264, 0.193, 7.477], [6.653, 6.576, 8.028], [2.259, 8.384, 7.908], [7.356, 7.758, 10.47], [1.185, 4.403, 12.246], [3.192, 2.722, 12.244], [4.376, 9.9, 11.368], [0.204, 7.961, 6.396], [2.498, 4.206, 10.007], [7.475, 2.303, 10.674], [6.225, 6.484, 12.41], [5.427, 8.833, 11.987], [1.828, 1.018, 13.599], [8.663, 4.085, 9.022], [6.703, 0.955, 10.224], [3.661, 9.642, 9.926], [8.907, 4.438, 11.568], [5.354, 5.656, 11.253], [1.85, 1.841, 9.252], [9.726, 3.0, 13.541], [9.102, 10.183, 6.601], [2.8, 1.732, 5.265], [9.939, 0.973, 8.83], [10.214, 7.994, 22.978], [5.071, 0.232, 19.707], [5.507, 2.951, 18.742], [6.714, 2.746, 22.981], [9.63, 5.252, 15.249], [1.467, 4.039, 23.352], [3.214, 1.27, 21.591], [4.584, 1.079, 13.863], [10.212, 9.245, 21.395], [3.214, 2.744, 22.978], [2.324, 2.2, 16.83], [9.937, 4.095, 19.122], [2.953, 2.132, 18.832], [9.096, 2.79, 15.489], [8.464, 1.6, 23.405], [3.214, 6.521, 21.593], [6.715, 6.52, 21.592], [8.462, 9.289, 23.353], [8.464, 5.408, 21.88], [8.492, 0.341, 19.772], [10.215, 6.523, 21.589], [1.463, 1.598, 23.403], [8.185, 9.837, 16.384], [4.041, 0.856, 16.814], [0.263, 2.401, 18.675], [6.788, 1.396, 19.258], [3.214, 7.994, 22.98], [4.964, 1.598, 23.404], [3.376, 8.648, 18.064], [1.538, 10.417, 19.814], [10.213, 1.272, 21.592], [8.337, 7.824, 16.174], [0.012, 5.858, 17.719], [4.965, 6.848, 23.405], [8.618, 5.988, 16.821], [6.713, 9.244, 21.396], [10.213, 3.995, 21.398], [3.168, 2.855, 15.0], [6.698, 4.522, 19.095], [5.703, 1.114, 15.57], [6.715, 7.993, 22.98], [9.334, 0.839, 15.806], [0.701, 3.096, 15.944], [4.96, 4.039, 23.353], [8.46, 4.04, 23.355], [6.738, 5.558, 17.391], [6.714, 1.271, 21.593], [2.634, 4.248, 17.372], [8.466, 6.848, 23.405], [4.964, 0.158, 21.88], [8.486, 5.557, 19.664], [8.902, 3.872, 17.266], [3.214, 3.994, 21.395], [3.332, 3.996, 19.284], [3.285, 0.014, 18.707], [1.463, 0.159, 21.877], [4.89, 5.315, 19.734], [4.964, 5.409, 21.88], [4.963, 9.288, 23.353], [8.462, 0.16, 21.88], [6.714, 3.993, 21.397], [1.481, 0.447, 17.352], [1.094, 5.049, 16.176], [1.462, 9.289, 23.351], [9.688, 9.428, 17.83], [8.077, 2.981, 19.461], [3.214, 9.243, 21.395], [10.214, 2.744, 22.981], [10.399, 0.484, 18.907], [1.463, 5.409, 21.88], [1.463, 6.848, 23.405], [2.552, 6.081, 15.364], [6.622, 9.985, 15.124], [7.052, 2.574, 15.328], [8.242, 5.703, 13.584], [1.38, 6.654, 13.764], [2.294, 7.036, 18.97], [6.923, 0.518, 17.471], [9.84, 7.784, 19.419], [4.894, 4.873, 15.242], [0.975, 8.961, 16.101], [1.526, 5.018, 19.737], [4.263, 8.207, 15.763], [6.105, 8.182, 19.175]]}, "run_times": ["melt and quench of 2 cells with the learned potential PET-MAD, 64 runs (156 atoms): 1,989 to 6,281 s each on 4 vCPUs (AMD EPYC, Intel Xeon).", "r²SCAN relaxation, 124 runs (156 atoms): 122 to 889 s each on 16 vCPUs (AMD EPYC, Intel Xeon).", "HSE06 single point, 4 runs (156 atoms): 450 to 810 s each on 16 vCPUs (AMD EPYC, Intel Xeon)."]}